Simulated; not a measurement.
{"formula": "NbCoRuZn", "space_group": "F-43m", "property": "magnetic ground state among collinear orders", "method": {"name": "r²SCAN", "program": "dft", "known_error": "On metals of V to Ni other than oxides and halides in our tests, it told rightly whether a magnet has a net moment or is an antiferromagnet in 82 of 96, made strong magnets' net moments 14% too large on average, and gave moments to 13 of 22 that have no magnetic order. Its competing phases and elements may have used one too. Put on one zero, their energies agreed within 0.13 meV per atom in nine of ten, but about one magnetic run in fifty ended in another state."}, "notes": ["The moments are spins alone, and a site's is that within a sphere whose radius is about 0.4 of its atom's shortest bond.", "r²SCAN puts the magnetic metals Cr, Fe and Co too low in energy beside many of their compounds, so one that has been made can seem unstable, most of all where that element is among its competing phases.", "Plain r²SCAN's moments in the antiferromagnetic metals that we tested were about right where the measured ones are large, but 1 to 2 μB too high where those are about 2 μB or less. Plain r²SCAN also gives moments, small or large, to many metals that have no magnetic order."], "caution": "Some of these results are doubtful; see the notes after them.", "structure": {"cell": {"a": 6.033}, "sites": [["Nb", "4a", 0, 0, 0], ["Co", "4c", 0.25, 0.25, 0.25], ["Ru", "4d", 0.75, 0.75, 0.75], ["Zn", "4b", 0.5, 0.5, 0.5]], "relaxed_in": "r²SCAN", "starting_structure": "a calculated one from the Open Quantum Materials Database"}, "values": {"magnetic_order": "antiferromagnetic", "kind_of_order_is_decided_in_this_method": true, "net_moment_μB_per_formula_unit": 0.0, "site_moments_μB": {"Co": [0.95, -0.95], "Ru": [0.14, -0.14]}, "list_of_orders": [{"order": "the ground state's order (spins opposed in 2/3 of the Co–Co pairs at 4.26 Å)", "energy_meV_per_magnetic_atom": -19.6}, {"order": "spins opposed in half of the Co–Co pairs at 4.26 Å (0.7 μB on Co)", "energy_meV_per_magnetic_atom": -4.0}, {"order": "parallel spins on Co (0.2 μB on Co)", "energy_meV_per_magnetic_atom": 0}, {"order": "no moments", "energy_meV_per_magnetic_atom": 2.1}]}, "ground_state": {"method": "r²SCAN", "program": "dft", "energy_above_hull_meV_per_atom": 25}, "notes_on_the_results": {"notes": ["By their coarse meshes of k-points, the list's energies can be several meV off.", "Spins are opposed in 2/3 of the Co–Co pairs at 4.27 Å and in none at 6.03 Å. The spins form alternating (100) layers, 3.0 Å apart.", "This is the lowest state found from five collinear starts. The list's distances and energies, per Co, are from rougher runs with fewer k-points, on the structure relaxed from parallel spins. With the two compared states relaxed and with the full k-points, this state lies 22 meV per Co below the state whose large Co spins are parallel."]}}